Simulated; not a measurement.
{"formula": "Bi6VO12", "space_group": "R-3", "property": "orbital make-up of the electronic states", "method": {"name": "r²SCAN, with Löwdin's projections of the states", "program": "our DFT code", "known_error": "In our tests on 61 crystals, our DFT code and VASP agreed within 0.05 eV on a centre and 1 point on a share nine times in ten, but another choice of orbitals often changes a share by 10 to 60% of itself, and typically moves a centre by 0.1 eV, or by 0.3 for an early metal's d and 0.7 for a metal's p."}, "notes": ["Our DFT code projects the states on free atoms' orbitals, made orthogonal by Löwdin's method, and our own script averages over energy, so counts and shares are approximate.", "A shell's centre is the mean energy of the middle 80% of its filled states, over all its element's atoms, and its marks are the means around their 10% and 90% points. Its count includes its share of the bonds, so a formally empty shell has one too.", "What a shell has below the lowest energy that is counted, as in the 2s bands of N, O and F, is left out, so its count can be short.", "Energies are from the Fermi level, and states are counted down to −12 eV, or −17 for Bi 6s. A shell may have gaps between its marks, so its centre is a mean and needn't be a level. Weight in a distant band can pull a mark far out, and the centre too.", "Densities of states are of both spins, and are converged to about 5%, except beside narrow peaks and in dips. Those at the Fermi level are averaged over about 0.1 eV, so beside a steep edge they take in its tail.", "The rest of the states lies in shells that aren't named, such as most elements' outer s, or in no orbital, as between the atoms. Most metals' empty p shells aren't projected on, so their neighbours' counts and shares take in part of that weight.", "These states are calculated without spin–orbit coupling, which would split Bi 6p."], "caution": "The crystal's structure or ground state is in some doubt; see the notes after the results.", "values": {"filled_shells": {"Bi 6s": {"electrons_per_atom": 1.7, "centre_eV": -8.13, "lower_mark_eV": -10.1, "upper_mark_eV": -0.7}, "Bi 6p": {"electrons_per_atom": 1.3, "centre_eV": -3.76, "lower_mark_eV": -5.1, "upper_mark_eV": -1.3}, "V 3d": {"electrons_per_atom": 2.9, "centre_eV": -3.45, "lower_mark_eV": -5.0, "upper_mark_eV": -0.9}, "O 2p": {"electrons_per_atom": 4.9, "centre_eV": -2.58, "lower_mark_eV": -5.5, "upper_mark_eV": -0.7}}, "states_at_the_fermi_level_per_eV_per_atom": 0.43, "mean_states_per_eV_per_atom_in_ranges_from_the_fermi_level": {"−1.5 to 0 eV": 0.75, "−0.3 to 0 eV": 0.61, "0 to 0.3 eV": 0.18, "0 to 1.5 eV": 0.037}, "shares_at_the_fermi_level_percent": {"O 2p": 74, "Bi 6s": 17, "Bi 6p": 6, "V 3d": 1, "the rest": 2}, "states_at_the_fermi_level_per_eV_per_atom_of_its_element": {"Bi 6s": 0.24, "Bi 6p": 0.077, "V 3d": 0.11, "O 2p": 0.51}}, "structure": {"cell": {"a": 10.185, "c": 9.321}, "sites": [["Bi", "18f", 0.0494, 0.2452, 0.6642], ["V", "3a", 0, 0, 0], ["O", "18f", 0.0419, 0.1713, 0.8865], ["O", "18f", 0.0408, 0.2048, 0.3869]], "relaxed_in": "r²SCAN", "starting_structure": "a calculated one from the Alexandria database"}, "ground_state": {"method": "r²SCAN", "program": "our DFT code", "energy_above_hull_meV_per_atom": 103, "magnetic_order": "none"}, "notes_on_the_results": {"notes": ["Within 1.5 eV of the Fermi level the density of states, per eV and atom and averaged over about 0.1 eV, is highest (1.17) at −1.25 eV. It stays above half of that from −2.08 to −0.58 eV. Within 1.5 eV of the Fermi level it is lowest (0.000) at +1.05 eV.", "The remaining notes are on the crystal's structure and ground state.", "By learned potentials' estimate, a mixture with Bi₃VO₇ (from OQMD, space group P-1), which is large and not calculated here, lies about 6 meV per atom below the lowest calculated mixture of competing phases. That is too little for an estimate to count, so the energy above the hull may be too low. The estimate rests on a structure that a learned potential relaxed, and DFT didn't.", "The ground state's Fermi level lies about 0.3 eV below a gap of about 1.5 eV, with 1 hole between them for every 19 atoms."]}, "run_times": {"this_property": ["Our DFT code, r²SCAN single point with density of states (19 atoms, 6×6×6 k-mesh, 10×10×10 k-mesh for the density of states): 23 s on 16 vCPUs (AMD EPYC)."]}}